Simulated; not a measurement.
{"step": "C2H2* → CHC* + H*", "face": "C54-TiSi₂(131)", "about": "Part of a network of reactions for the thermal atomic layer deposition of TiSi2 on itself. The slab was cut from the crystal at rev-vdW-DF2's lattice (a = 4.805, b = 8.267, c = 8.541 Å), and is 7.5 Å thick, with its lowest 50% of atoms held and Si and Ti outermost. In rev-vdW-DF2 its surface energy is 10% above that of the lowest face that was tried, (111), at chemical potentials midway between those of the film's equilibria with its two neighbouring solids. In rev-vdW-DF2's tests of this slab with Cl, CO and an adatom, a finer k-mesh than the energies' moved an energy of adsorption by up to 0.01 eV (0.8%), a wider cell (where the site was the same) by 0.008 eV (0.5%), and more held layers by 0.01 eV (0.7%), where the percentages are of those energies' mean size. By rev-vdW-DF2's static energies this ending would take up more Si even at the film's Si-poor limit, so a lone fragment here binds to a face that would probably be partly covered. The film is taken to be this form of the crystal, though it may grow in another, or be amorphous.", "method": "Plane-wave PAW DFT in our DFT code. rev-vdW-DF2 made the structures and vibrations, from starts that learned potentials proposed, and r²SCAN+rVV10, optB88-vdW and RPBE are single points on those structures. optB88-vdW is close kin to rev-vdW-DF2, so their agreement shows little, and RPBE has no dispersion, so it binds large fragments too weakly. A star marks what is adsorbed. Each fragment is alone in its cell on a clean face, where a film that grows is crowded and rough. Energies are electronic, with no zero-point energy unless they say so. The slab is Ti24Si48, with its lowest 36 atoms held, in a cell of 1.11 nm² by 22.5 Å, with a dipole correction. Its k-mesh is 2×2 shifted for structures and 3×3 shifted for energies, which are extrapolated from a Gaussian smearing of 0.2 eV. Each energy had a search for lower electronic states. rev-vdW-DF2's also tested for a magnet, and the other methods have spin only where it found one. Wavenumbers are with the slab held still, so by the reduced mass the stretch of a bond to one of its atoms is too low, by up to about half where that atom is much the lighter. Reactants and products are each at their lowest found, and apart, from runs that aren't among those timed here. Free molecules and solids were relaxed in rev-vdW-DF2 too, in cells and meshes of their own, and each method has one cutoff for them and the slab. Atoms count as bonded within 1.22 times the sum of their covalent radii plus 0.1 Å, and hollows of different stacking aren't told apart.", "search": "The learned potential PET-MAD began 18 scans and 40 guesses with the bonds half made, and refined the lowest, which it also tried at 24 other places. Another learned potential climbed from 32 copies of the lowest tops. DFT tried 2 of the lowest paths, and a lower one may exist. Moves between sites and conformers are taken to be faster than the step. One calculator jumped between all these structures, which is the likely cause of any warning on its trajectory's energy.", "known_errors": ["Against 15 barriers of small molecules on Ru, Rh, Ir and NiAl, derived from measurements (three are those of functionals that match molecular beams, one of them RPBE), the mean absolute error was 0.41 eV (46% of the mean size) in rev-vdW-DF2, 0.50 (55%) in r²SCAN+rVV10, 0.35 (39%) in optB88-vdW and 0.16 (18%) in RPBE. On average rev-vdW-DF2 put the 7 from the gas 0.56 eV (77%) too low, the 5 splittings on the surface 0.29 eV (31%) too low and the 3 recombinations 0.28 eV (22%) too high. In rev-vdW-DF2, 29 differences between them of over 0.2 eV (0.87 on average) were 58% off, and 86% had the right sign. So rev-vdW-DF2 missed our pass mark (0.2 eV and 25%, with differences under 50% off and 85% right in sign). RPBE met it. Trends between faces are barely tested. No measured case had a halogen, a precursor or a large ligand, or was on Mo or a silicide.", "A random 162 steps were searched again on PET-MAD alone, about three times as hard and from another seed. In rev-vdW-DF2 its top was over 0.1 eV lower (about 14% of a typical barrier) in 24, and that much higher in 11. Only 10 of the lower ones were converged saddles that lead to the products, and those were at most 0.5 eV lower.", "As a test of the program alone, VASP made r²SCAN+rVV10 single points on the same structures for 1099 steps of smaller fragments without spin. Its barriers differed from our DFT code's by a mean 0.004 eV (0.6% of their mean size), and by at most 0.03."], "outcome": "The top is a saddle that was converged on DFT's forces, with a negative curvature along its mode. DFT relaxations from its two sides gave the structures before and after it. Those could stop at 0.05 eV/Å, so either may be a shelf and no true minimum.", "top_above_the_reactants_eV": {"rev-vdW-DF2": 1.34, "r²SCAN+rVV10": 1.48, "optB88-vdW": 1.41, "RPBE": 1.52, "range": "0.18 eV, 13% of their mean size (0.14 eV without RPBE)"}, "top_above_the_free_molecule_eV": {"rev-vdW-DF2": -1.56, "r²SCAN+rVV10": -1.62, "optB88-vdW": -1.44, "RPBE": -0.73, "range": "0.89 eV, 67% of their mean size (0.18 eV without RPBE)", "signs": "agree"}, "reaction_energy_eV": {"rev-vdW-DF2": 0.58, "r²SCAN+rVV10": 0.66, "optB88-vdW": 0.64, "RPBE": 0.77, "range": "0.19 eV, 29% of their mean size (0.08 eV without RPBE)", "signs": "agree"}, "rates": {"about": "By transition-state theory, at kT/h over the highest in free energy of the top and the two sides, with no tunnelling, diffusion or count of equivalent paths. Where two fragments meet, a constant is per site, and is to be multiplied by both coverages. The adsorbate's atoms vibrate harmonically on a rigid slab, with imaginary modes and those under 50 cm⁻¹ raised to that, which understates the entropy of what is loosely bound.", "°C": [200, 300, 400], "forward": {"rev-vdW-DF2_zero_point_change_to_the_top_eV": -0.22, "rev-vdW-DF2_prefactor_over_the_top_at_300_°C_per_s": "1.7e+13", "log10_rate_constant_per_s": {"rev-vdW-DF2": [1.3, 3.4, 5.0], "r²SCAN+rVV10": [-0.3, 2.1, 3.9], "optB88-vdW": [0.5, 2.8, 4.5], "RPBE": [-0.7, 1.8, 3.6], "range": [2.0, 1.6, 1.4], "range_without_RPBE": [1.6, 1.3, 1.1]}}, "backward": {"rev-vdW-DF2_zero_point_change_to_the_top_eV": -0.04, "rev-vdW-DF2_prefactor_over_the_top_at_300_°C_per_s": "1.0e+13", "log10_rate_constant_per_s": {"rev-vdW-DF2": [5.3, 6.7, 7.7], "r²SCAN+rVV10": [4.6, 6.1, 7.2], "optB88-vdW": [5.1, 6.6, 7.6], "RPBE": [5.4, 6.8, 7.7], "range": [0.8, 0.7, 0.5], "range_without_RPBE": [0.7, 0.6, 0.5]}}, "from_the_gas": {"about": "Of an ideal gas that is trapped at every collision, and then either leaves or takes this step, on 15 sites a nm².", "collisions_per_site_and_s_at_10_Pa": [16000.0, 14000.0, 13000.0], "log10_chance_per_collision": {"rev-vdW-DF2": [0.0, 0.0, 0.0], "r²SCAN+rVV10": [0.0, 0.0, 0.0], "optB88-vdW": [0.0, 0.0, 0.0], "RPBE": [0.0, 0.0, 0.0], "range": [0.0, 0.0, 0.0], "range_without_RPBE": [0.0, 0.0, 0.0]}}}, "in_rev-vdW-DF2": {"apart": {"C2H2*": "C to 1 Si and 1 Ti (×2)", "CHC*": "C to 2 Si and 1 Ti; C to 1 Si and 1 Ti", "H*": "H to 2 Ti"}, "along_the_path": {"before": {"eV_against_the_top_on_the_structures_mesh": -1.14, "parting_C1–H2_Å": 1.13, "bonded": "C to 2 Si and 1 Ti; C to 1 Si and 1 Ti"}, "top": {"eV_against_the_top_on_the_structures_mesh": 0.0, "parting_C1–H2_Å": 1.78, "bonded": "C to 2 Si and 1 Ti; H to 1 Ti; C to 1 Si and 1 Ti"}, "after": {"eV_against_the_top_on_the_structures_mesh": -0.58, "parting_C1–H2_Å": 2.79, "bonded": "C to 2 Si and 1 Ti; H to 1 Si and 1 Ti; C to 1 Si and 1 Ti"}}, "at_the_top": {"bonds_to_the_slab_Å": {"C1–Ti(s)": [1.97], "C1–Si(s)": [2.1, 2.1], "H2–Ti(s)": [1.81], "C3–Si(s)": [1.88], "C3–Ti(s)": [2.46]}, "own_bonds_Å": {"C1–C3": 1.42, "C3–H4": 1.11}, "bader_charge_e": -2.16, "bader_charges_e": {"C1": -1.05, "H2": -0.23, "C3": -0.93, "H4": 0.05}, "work_function_eV": {"clean": 4.38, "with_it": 4.48}, "d_band_centre_of_the_bonded_atoms_when_clean_eV": 0.95, "largest_move_of_a_slab_atom_Å": 0.18, "wavenumbers_cm-1": "880i 223 342 390 446 470 532 598 1043 1178 1425 2925", "structure_Å": "C1 0.00 0.00 0.69; H2 -1.37 -0.86 1.43; C3 0.69 1.19 1.07; H4 1.20 1.24 2.05; Si(s) 1.46 -0.62 -0.69; Si(s) -1.44 0.63 -0.70; Ti(s) -0.74 -1.68 -0.05; Si(s) 0.26 2.66 -0.01; Ti(s) 2.84 1.44 -0.09"}}, "notes": ["No barrier was sought between the gas and its adsorbed state."], "run_times": ["a search for a fragment's poses with the learned potential PET-MAD (76 atoms): 168 s on 16 vCPUs (AMD EPYC).", "a search for a step's saddles with the learned potential PET-MAD (76 atoms): 1,020 s on 16 vCPUs (Intel Xeon).", "rev-vdW-DF2 search for a saddle and its ends in our DFT code, with the learned potential PET-MAD choosing the steps (76 atoms): 383 s on 16 vCPUs (AMD EPYC).", "rev-vdW-DF2 relaxation of a slab in our DFT code (72 atoms): 31 s on 16 vCPUs (AMD EPYC).", "rev-vdW-DF2 single point on a slab in our DFT code, with a search for lower electronic states, 3 runs (72 to 76 atoms): 17 to 254 s each on 16 vCPUs (AMD EPYC, Intel Xeon).", "r²SCAN+rVV10 single point on a slab in our DFT code, with a search for lower electronic states, 2 runs (72 to 76 atoms): 97 to 102 s each on 16 vCPUs (AMD EPYC).", "optB88-vdW single point on a slab in our DFT code, with a search for lower electronic states, 2 runs (72 to 76 atoms): 41 to 49 s each on 16 vCPUs (AMD EPYC).", "RPBE single point on a slab in our DFT code, with a search for lower electronic states, 2 runs (72 to 76 atoms): 38 to 50 s each on 16 vCPUs (Intel Xeon).", "searches for saddles and their ends with a learned potential, and not DFT (76 atoms): 18 s on one shared H100.", "rev-vdW-DF2 force constants of an adsorbate by finite differences in our DFT code (76 atoms): 514 s on 16 vCPUs (Intel Xeon)."]}